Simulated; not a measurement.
{"formula": "C20H16FeN6O10", "space_group": "P-1", "property": "Bader charges", "method": {"name": "r²SCAN+rVV10, with Bader's analysis of the density", "program": "our DFT code", "known_error": "In our tests on over 100 crystals, our DFT code's and VASP's mean charges of an element differed by 0.01 e in the median, and by about 0.3 e at most, in perchlorates, where our DFT code's match a calculation with all the electrons."}, "notes": ["Sites are numbered by element in the order of the structure's list, and are given only where an element's atoms differ by 0.05 e or more.", "A Bader charge is not an oxidation state: in a salt it's usually smaller, and in an alloy it also counts how the atoms share the space.", "Our own script averages the atoms' charges, and gives any maximum of the density on a bond between two like atoms of a non-metal or metalloid to those atoms.", "The remaining notes are on the crystal's structure and ground state.", "Without a U, the gap in r²SCAN+rVV10 of a compound with moments on an open d shell can be several times too narrow.", "r²SCAN+rVV10 can choose the wrong magnetic order, or give one to a crystal that really has none."], "caution": "Some of these results are doubtful; see the notes after them.", "values": {"mean_charges_e": null}, "structure": {"cell": {"a": 6.675, "b": 8.253, "c": 9.337, "alpha": 83.23, "beta": 84.3, "gamma": 74.65}, "sites": [["Fe", "1a", 0, 0, 0], ["C", "2i", 0.1709, 0.638, 0.0192], ["C", "2i", 0.1742, 0.3148, 0.5287], ["C", "2i", 0.1905, 0.2941, 0.3823], ["C", "2i", 0.1962, 0.1748, 0.629], ["C", "2i", 0.2297, 0.0163, 0.5794], ["C", "2i", 0.2338, 0.6917, 0.8695], ["C", "2i", 0.2453, 0.0066, 0.43], ["C", "2i", 0.2491, 0.8659, 0.6796], ["C", "2i", 0.3395, 0.5963, 0.7602], ["C", "2i", 0.4549, 0.4188, 0.7577], ["O", "2i", 0.0654, 0.7529, 0.0939], ["O", "2i", 0.2237, 0.4831, 0.064], ["O", "2i", 0.281, 0.0262, 0.071], ["O", "2i", 0.4361, 0.3182, 0.8745], ["O", "2i", 0.4353, 0.6291, 0.3505], ["N", "2i", 0.1803, 0.8588, 0.8194], ["N", "2i", 0.2282, 0.1416, 0.3342], ["N", "2i", 0.3437, 0.7088, 0.6414], ["H", "2i", 0.1488, 0.4396, 0.5632], ["H", "2i", 0.1775, 0.4, 0.2997], ["H", "2i", 0.1875, 0.188, 0.7433], ["H", "2i", 0.2637, 0.0802, 0.1637], ["H", "2i", 0.272, 0.8864, 0.385], ["H", "2i", 0.339, 0.3858, 0.9594], ["H", "2i", 0.3927, 0.9237, 0.0815], ["H", "2i", 0.4074, 0.676, 0.5412]], "relaxed_in": "r²SCAN+rVV10", "starting_structure": "a measured one from the Crystallography Open Database"}, "ground_state": {"method": "r²SCAN+rVV10", "program": "our DFT code", "energy_above_hull_meV_per_atom": 173, "magnetic_order": "ferromagnetic", "kind_of_order_is_decided_in_this_method": false}, "notes_on_the_results": {"notes": ["A run for this analysis departs from the ground state's: a moment differs by 2.00 μB. So one of the two isn't converged, or they are in different states. For that reason its figures, which follow, don't count as the crystal's values.", "Bader charges, in e, as each element's mean: Fe +1.43, C +0.65, O −1.24, N −1.31 and H +0.37.", "Where an element's atoms differ, their charges by site are: C1 +1.76, C2 −0.03, C3 +0.51, C4 −0.02, C5 +0.00, C6 +0.48, C7 +0.55, C8 +1.06, C9 +0.43, C10 +1.74, N1 −1.26, N2 −1.32, N3 −1.34, H1 +0.07, H2 +0.13, H3 +0.15, H4 +0.63, H5 +0.13, H6 +0.66, H7 +0.62 and H8 +0.54.", "The atoms' regions have mean volumes, in Å³, of: Fe 10.1, C 8.4, O 16.8, N 13.8 and H 3.7.", "The remaining notes are on the crystal's structure and ground state.", "Its volume ends 8% smaller than in the measured structure from which it began. The calculation leaves out thermal and zero-point expansion.", "The magnetic order is undecided, since the lowest states are too close to rank with confidence."]}, "run_times": {"this_property": ["Our DFT code, r²SCAN+rVV10 single point with Bader charges (53 atoms, 96 k-points, spin-polarised): 2.6 min on 16 vCPUs (AMD EPYC)."]}}